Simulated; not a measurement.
{"series": "Ions by the loss of X from Zn(OMe2)X2, in the gas", "what_changes": "the ligand X", "about": "These values are gathered from the members' own records, and the series may have further members that aren't given here. A pair of members is compared in the methods that have both. The methods disagree on it if two put it in opposite orders, each by more than any stated margin, and it's otherwise too close to tell if one is within that margin. Signs are counted likewise. A percentage is null where the mean size is within the margin. Agreement between methods doesn't show that they're right.", "quantities": [{"quantity": "the threshold at 0 K of dissociative attachment, with the electron on what is lost, in eV", "methods_and_checks": ["A threshold is the least energy that an electron has to bring for the parts at rest, with no barrier or resonance calculated, and a negative one means that the step gives out energy. Single points in PySCF, in a triple-zeta basis with diffuse functions (quadruple zeta for CCSD(T)), on ωB97X-D3(BJ) structures, with a shared spin–orbit shift and, unless the value is vertical, zero-point energy. A member may never have been made. Each ion has the lowest form that any start reached. Other isomers weren't searched for, and may lie lower. Thresholds of attachment aren't checked against measurements."], "members": [{"member": "e⁻ + ZnMe2(OMe2) → ZnMe(OMe2) + CH3⁻ (X = Me)", "ωB97M-V": 3.19, "PBE0-D3(BJ)": 3.16, "r²SCAN-D4": 3.1, "B2GP-PLYP-D3(BJ)": 3.18, "CCSD(T)": 3.22}, {"member": "e⁻ + ZnEt2(OMe2) → ZnEt(OMe2) + C2H5⁻ (X = Et)", "ωB97M-V": 3.17, "PBE0-D3(BJ)": 3.14, "r²SCAN-D4": 3.08, "B2GP-PLYP-D3(BJ)": 3.18}, {"member": "e⁻ + ZnCl2(OMe2) → ZnCl(OMe2) + Cl⁻ (X = Cl)", "ωB97M-V": 1.09, "PBE0-D3(BJ)": 1.05, "r²SCAN-D4": 1.03, "B2GP-PLYP-D3(BJ)": 1.09, "CCSD(T)": 1.19}], "agreement": {"margin": 0.05, "all methods": {"on_each_member's_sign": {"agree": 3, "disagree": 0}, "on_each_pair's_order": {"agree": 2, "disagree": 0, "too_close_to_tell": 1}}, "PBE0-D3(BJ) against ωB97M-V": {"on_each_member's_sign": {"agree": 3, "disagree": 0}, "on_each_pair's_order": {"agree": 2, "disagree": 0, "too_close_to_tell": 1}, "mean_difference": -0.0333, "mean_absolute_difference_as_percent_of_the_mean_size": 1.3, "mean_absolute_difference_in_changes_between_members_as_percent_of_their_mean_size": 0.5}, "r²SCAN-D4 against ωB97M-V": {"on_each_member's_sign": {"agree": 3, "disagree": 0}, "on_each_pair's_order": {"agree": 2, "disagree": 0, "too_close_to_tell": 1}, "mean_difference": -0.08, "mean_absolute_difference_as_percent_of_the_mean_size": 3.2, "mean_absolute_difference_in_changes_between_members_as_percent_of_their_mean_size": 1.4}, "B2GP-PLYP-D3(BJ) against ωB97M-V": {"on_each_member's_sign": {"agree": 3, "disagree": 0}, "on_each_pair's_order": {"agree": 2, "disagree": 0, "too_close_to_tell": 1}, "mean_difference": 0.0, "mean_absolute_difference_as_percent_of_the_mean_size": 0.3, "mean_absolute_difference_in_changes_between_members_as_percent_of_their_mean_size": 1.0}, "CCSD(T) against ωB97M-V": {"on_each_member's_sign": {"agree": 2, "disagree": 0}, "on_each_pair's_order": {"agree": 1, "disagree": 0}, "mean_difference": 0.065, "mean_absolute_difference_as_percent_of_the_mean_size": 3.0, "mean_absolute_difference_in_changes_between_members_as_percent_of_their_mean_size": 3.3}}}, {"quantity": "the threshold at 0 K of dissociative ionisation, in eV", "methods_and_checks": ["A threshold is the least energy that an electron has to bring for the parts at rest, with no barrier or resonance calculated, and a negative one means that the step gives out energy. Single points in PySCF, in a triple-zeta basis with diffuse functions (quadruple zeta for CCSD(T)), on ωB97X-D3(BJ) structures, with a shared spin–orbit shift and, unless the value is vertical, zero-point energy. A member may never have been made. Each ion has the lowest form that any start reached. Other isomers weren't searched for, and may lie lower. The check that follows covers only the members that are marked as within it. On 16 measured thresholds of dissociative ionisation (of halomethanes, three hydrides and three carbonyls), ωB97M-V is off by a mean of 0.25 eV (2.1%), which passes the limit of 3% that was set beforehand, as do its trends."], "members": [{"member": "e⁻ + ZnMe2(OMe2) → ZnMe(OMe2)⁺ + CH3 + 2 e⁻ (X = Me)", "ωB97M-V": 8.4, "PBE0-D3(BJ)": 8.31, "r²SCAN-D4": 8.24, "B2GP-PLYP-D3(BJ)": 8.24, "CCSD(T)": 8.37}, {"member": "e⁻ + ZnEt2(OMe2) → ZnEt(OMe2)⁺ + C2H5 + 2 e⁻ (X = Et)", "ωB97M-V": 8.03, "PBE0-D3(BJ)": 7.91, "r²SCAN-D4": 7.84, "B2GP-PLYP-D3(BJ)": 7.9}, {"member": "e⁻ + ZnCl2(OMe2) → ZnCl(OMe2)⁺ + Cl + 2 e⁻ (X = Cl)", "ωB97M-V": 10.93, "PBE0-D3(BJ)": 10.91, "r²SCAN-D4": 11.0, "B2GP-PLYP-D3(BJ)": 10.84, "CCSD(T)": 10.91}], "agreement": {"margin": 0.05, "all methods": {"on_each_member's_sign": {"agree": 3, "disagree": 0}, "on_each_pair's_order": {"agree": 3, "disagree": 0}}, "PBE0-D3(BJ) against ωB97M-V": {"on_each_member's_sign": {"agree": 3, "disagree": 0}, "on_each_pair's_order": {"agree": 3, "disagree": 0}, "mean_difference": -0.0767, "mean_absolute_difference_as_percent_of_the_mean_size": 0.8, "mean_absolute_difference_in_changes_between_members_as_percent_of_their_mean_size": 3.4}, "r²SCAN-D4 against ωB97M-V": {"on_each_member's_sign": {"agree": 3, "disagree": 0}, "on_each_pair's_order": {"agree": 3, "disagree": 0}, "mean_difference": -0.0933, "mean_absolute_difference_as_percent_of_the_mean_size": 1.5, "mean_absolute_difference_in_changes_between_members_as_percent_of_their_mean_size": 9.0}, "B2GP-PLYP-D3(BJ) against ωB97M-V": {"on_each_member's_sign": {"agree": 3, "disagree": 0}, "on_each_pair's_order": {"agree": 3, "disagree": 0}, "mean_difference": -0.127, "mean_absolute_difference_as_percent_of_the_mean_size": 1.4, "mean_absolute_difference_in_changes_between_members_as_percent_of_their_mean_size": 2.4}, "CCSD(T) against ωB97M-V": {"on_each_member's_sign": {"agree": 2, "disagree": 0}, "on_each_pair's_order": {"agree": 1, "disagree": 0}, "mean_difference": -0.025, "mean_absolute_difference_as_percent_of_the_mean_size": 0.3, "mean_absolute_difference_in_changes_between_members_as_percent_of_their_mean_size": 0.4}}}, {"quantity": "the threshold at 0 K of dissociative attachment, with the electron on what remains, in eV", "methods_and_checks": ["A threshold is the least energy that an electron has to bring for the parts at rest, with no barrier or resonance calculated, and a negative one means that the step gives out energy. Single points in PySCF, in a triple-zeta basis with diffuse functions (quadruple zeta for CCSD(T)), on ωB97X-D3(BJ) structures, with a shared spin–orbit shift and, unless the value is vertical, zero-point energy. A member may never have been made. Each ion has the lowest form that any start reached. Other isomers weren't searched for, and may lie lower. Thresholds of attachment aren't checked against measurements."], "members": [{"member": "e⁻ + ZnMe2(OMe2) → ZnMe(OMe2)⁻ (as loosely held pieces) + CH3 (X = Me)", "note": "ZnMe(OMe2)⁻ has 1 stretched or broken Zn–O bond (4.58 Å). Without the long bond, its pieces are CH3Zn (Hirshfeld charge -0.90) and C2H6O (Hirshfeld charge -0.10). So this value isn't comparable with an intact ion's. In ωB97M-V the form found of ZnMe(OMe2)⁻ lies 1.47 eV above Zn(OMe)⁻ and C2H6, which were calculated separately, so it's at best metastable, and a loose complex of those would be lower.", "ωB97M-V": 2.44, "PBE0-D3(BJ)": 2.32, "r²SCAN-D4": 2.27, "B2GP-PLYP-D3(BJ)": 2.39, "CCSD(T)": 2.48}, {"member": "e⁻ + ZnEt2(OMe2) → ZnEt(OMe2)⁻ (as loosely held pieces) + C2H5 (X = Et)", "note": "ZnEt(OMe2)⁻ has 1 stretched or broken Zn–O bond (4.63 Å). Without the long bond, its pieces are C2H5Zn (Hirshfeld charge -0.92) and C2H6O (Hirshfeld charge -0.08). So this value isn't comparable with an intact ion's. In ωB97M-V the form found of ZnEt(OMe2)⁻ lies 1.66 eV above Zn(OMe)⁻ and C3H8, which were calculated separately, so it's at best metastable, and a loose complex of those would be lower.", "ωB97M-V": 2.14, "PBE0-D3(BJ)": 2.01, "r²SCAN-D4": 1.96, "B2GP-PLYP-D3(BJ)": 2.13}, {"member": "e⁻ + ZnCl2(OMe2) → ZnCl(OMe2)⁻ (as loosely held pieces) + Cl (X = Cl)", "note": "ZnCl(OMe2)⁻ has 1 stretched or broken Zn–O bond (4.72 Å). Without the long bond, its pieces are ZnCl (Hirshfeld charge -0.87) and C2H6O (Hirshfeld charge -0.13). So this value isn't comparable with an intact ion's."}]}]}